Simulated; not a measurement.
{"property": "capture of carriers at a defect's level", "host": "α-quartz SiO₂", "formula": "SiO2", "space_group": "P3_221", "defect": "C on a site of Si next to an interstitial Cu", "symbol": "C_Si–Cu_i", "level": "(+1/0)", "method": "Every value is calculated by DFT, and not measured, in our plane-wave PAW DFT code. Each is under its method's name: the screened hybrid HSE06; DD-r²SCAN, which is r²SCAN with a share of 1/ε∞ = 0.417 of unscreened exact exchange; the middle-range hybrid HISS; or plain r²SCAN, whose gap is too narrow. The cell has 144 sites, on r²SCAN's lattice, with one mean-value k-point and smooth cutoffs centred on 510 eV (HSE06 and HISS) and 540 eV (DD-r²SCAN and r²SCAN). Each charge's start came from a search of many sites, shapes and spins in r²SCAN and HSE06, on an earlier build. HSE06 relaxed those starts. To find two states that a downhill path joins, one charge's structure is then given the other charge and relaxed. Each method relaxed both states at those spins, and followed each along the line through the minima, with closed shells kept unpolarised. Lower electronic states were searched for at both minima's structures, and not at the other points. The points take a looser SCF tolerance than the default, which moved a test's energy by under 0.2 meV. Where the carrier leaves its orbital on the defect, the difference of the two curves is extended as a straight line. Levels have Kumagai and Oba's correction (Phys. Rev. B 89, 195205), and count from that method's own band edges. The ions beyond the cell are added, as a second vibration that a point charge displaces, to the relaxation energies, Huang–Rhys factors, light, barriers and cross-sections. Cross-sections follow Alkauskas, Yan and Van de Walle (Phys. Rev. B 90, 075202), on each method's anharmonic curves. All take HSE06's electron–phonon coupling with the bands within 26 meV of the edge, uncorrected for the cell's charge, and a point charge's Sommerfeld factor at HSE06's harmonic mean mass. That analysis is by our own code. There is no spin–orbit coupling, dispersion term, vibrational entropy or narrowing of the gap by vibrations.", "lab_check": {"result": "This kind missed most of the marks that were set before it was compared with measurements. Only its levels passed. The figures are HSE06's, mostly for Si, Ge and GaN, and no gate oxide or silicon nitride was checked.", "levels": "Passed in HSE06 and DD-r²SCAN, and missed in the other two. 55 of 57 were found, and missed by 0.13 eV on average (10% of the gap), and by up to 0.67. DD-r²SCAN's missed by 0.13, HISS's by 0.18 and r²SCAN's by 0.28. Differences within a host missed by 0.14 eV, which is 90% of their mean size, though those over 0.2 eV had the right sign in 93% of pairs. The only three in oxides (Ga₂O₃ and ZnO) were all about 0.4 eV too shallow (34 to 71% of their depth). HSE06's gaps of GaN and AlN are 8% too narrow, and the other hybrids' 5 to 16% too wide. Oxides' gaps may be further off.", "relaxation_energies": "Missed. 20 were too large by 0.17 eV on average (53% of the measured mean), as an offset and not a factor, and the other hybrids' were larger still. In GaN about 0.07 eV of that comes from how the measured ones are defined. Changes within a host were good to 28%, and those over 0.1 eV had the right sign in 96% of pairs. Ten phonon energies were 37% too low, largely as they leave out the ions beyond the cell.", "light": "Missed. All 16 energies were too low, by 0.45 eV on average (17%; DD-r²SCAN's missed by 12% and HISS's by 11%) and by up to 1.3 in ZnO, though changes over 0.2 eV within a host all had the right sign. Ten widths in GaN were within 11% on average, but their order was unreliable.", "cross_sections": "Missed badly. 30 of 44 got a value. The 16 that release under three times their relaxation energy were off by a median factor of 10, and by up to 10⁵. The other 14 were off by a median factor of about 6,000, and by up to 10¹⁰ or more, nearly all too low, as were all 7 at attractive centres.", "barriers": "Missed. The cross-sections' own had a value for only 11, which missed by 0.02 eV on average, or as much as their size. Of the 16 classical barriers on the curves, 8 were under 0.1 eV, and the rest were 0.12 to 2.3 eV. So a high barrier or a small cross-section here doesn't show that the real capture is slow."}, "known_error": "A random sample, of 69 levels of 25 defects, was repeated in HSE06 in a cell about twice as large, at one k-point. In gaps over 2 eV the levels moved by 0.3% of the gap on average, the relaxation energies by 1.5% of their mean and the barriers by 5% of theirs. In narrower gaps those were 1.3%, 7% and 27%, the last mostly in a few cases. Cross-sections typically moved under twofold, but at worst by over 10⁵ (in Ge). By the later, fuller set of those repeats, about one in nine distances between the minima, and one in seven Huang–Rhys factors, moved by 10% or more. Searching 26 crossings in all coordinates changed their barriers by about 20% of their mean, and lowered 5 by over 0.1 eV. In a small cell, VASP's HSE06 repeated 172 sums of the two relaxation energies to 0.3% of their mean in the wider gaps, and to 0.5% in the narrower. In one more it ended in another electronic state, and was 55% higher. A barrier that rests on an extended curve is rough. Searching 61 defects again, with three times the random moves, found a lower state at 7 of their 183 stable charges (4%).", "definitions": "Q is the mass-weighted distance along the straight line from the higher charge's minimum (x = 0) to the lower's (x = 1). A charge's relaxation energy is its energy at the other's structure above its own minimum. Its phonon energy is from the cell's curvature along Q about that minimum, and its Huang–Rhys factor counts the phonons in its relaxation. A barrier on the curves is the least classical energy at which the two states meet, with the carrier at its band's edge. Tunnelling or a crossing off the line can make a real activation energy far lower, and a repulsive centre's field adds to it. Marcus's is (released − λ)²/4λ, for the mean relaxation energy λ, where the two are within twofold. A capture is inverted if it releases more than the final charge's relaxation energy. Light's energies are vertical ones, between the level and that band's edge. They're given where they lie in the gap and both charges keep the carrier on the defect, and don't show that it glows. A width is at half height, for a Gaussian. It takes one vibration along the line for all those in the cell, and so is narrower than they would give wherever soft and stiff ones both take part. A cross-section is for direct capture by many phonons alone, into one final structure, and is the coefficient over √(3kT/m), with the density-of-states mass. It leaves out capture through excited or hydrogen-like states, other vibrations, Auger capture and light, so a real one can be far larger. The carrier is taken to be in its band, though many oxides trap holes by themselves. A host's atom between the sites, with an empty site beside it, has sometimes just swung aside by about 1 Å, with its bonds whole. A small v is a vacancy.", "notes_with_values_in_HSE06_unless_they_name_another_method": ["Some of these results are doubtful; see the notes after them."], "band_gap_eV": {"HSE06": 7.82, "DD-r²SCAN": 10.58, "HISS": 8.97, "r²SCAN": 6.61}, "level_above_valence_band_eV": {"HSE06": 2.9, "DD-r²SCAN": 3.91, "HISS": 3.33, "r²SCAN": 2.36}, "distance_between_the_minima_u½Å": {"HSE06": 3.42, "DD-r²SCAN": 3.7, "HISS": 3.62, "r²SCAN": 3.18}, "longest_move_of_an_atom_Å": {"HSE06": 0.28, "DD-r²SCAN": 0.31, "HISS": 0.29, "r²SCAN": 0.26}, "part_of_each_relaxation_energy_from_ions_beyond_the_cell_eV": 0.33, "states": [{"charge": 1, "net_spin_μB": 0, "relaxation_energy_eV": {"HSE06": 1.33, "DD-r²SCAN": 1.56, "HISS": 1.45, "r²SCAN": 1.18}, "phonon_energy_meV": {"HSE06": 26, "DD-r²SCAN": 27, "HISS": 26, "r²SCAN": 26}, "Huang_Rhys_factor": {"HSE06": 41.0, "DD-r²SCAN": 48.0, "HISS": 46.0, "r²SCAN": 36.0}}, {"charge": 0, "net_spin_μB": 1, "structure_in_HSE06": "One Cu lies between the sites, with 2 O at 1.78 Å and 1 C at 1.91 Å. One C lies 0.80 Å from a 4-fold site of Si, with 2 O at 1.28 Å and 1 Cu at 1.91 Å. Those two atoms are 1.91 Å apart.", "relaxation_energy_eV": {"HSE06": 1.51, "DD-r²SCAN": 1.8, "HISS": 1.65, "r²SCAN": 1.32}, "phonon_energy_meV": {"HSE06": 30, "DD-r²SCAN": 31, "HISS": 30, "r²SCAN": 30}, "Huang_Rhys_factor": {"HSE06": 42.0, "DD-r²SCAN": 51.0, "HISS": 47.0, "r²SCAN": 36.0}}], "electron_capture": {"reaction": "C_Si–Cu_i(+1) + e⁻ → C_Si–Cu_i(0)", "centre": "attractive", "energy_released_eV": {"HSE06": 4.92, "DD-r²SCAN": 6.67, "HISS": 5.64, "r²SCAN": 4.25}, "barrier_rests_on_an_extended_curve_in": "r²SCAN", "barrier_on_the_curves_eV": {"HSE06": 1.74, "DD-r²SCAN": "over 2.5", "HISS": 2.24, "r²SCAN": 1.47}, "Marcus's_barrier_eV": {"HSE06": 2.16, "DD-r²SCAN": "over 2.5", "HISS": "over 2.5", "r²SCAN": 1.79}, "emitted_light_eV": {"HSE06": 3.41, "DD-r²SCAN": 4.87, "HISS": 3.99, "r²SCAN": 2.93}, "its_width_at_0_K_eV": {"HSE06": 0.65, "DD-r²SCAN": 0.69, "HISS": 0.67, "r²SCAN": 0.62}, "absorbed_light_that_frees_the_carrier_eV": {"HSE06": 6.25, "DD-r²SCAN": 8.23, "HISS": 7.09, "r²SCAN": 5.43}, "doubts_on_the_cross_section": "In HSE06 the capture releases over three times its relaxation energy, where one vibration gives far too little, and other routes usually take over. An attractive centre often captures much faster through its hydrogen-like states.", "direct_multiphonon_cross_section_at_300_K_cm²": {"HSE06": "under 1e-24", "DD-r²SCAN": "under 1e-24", "HISS": "under 1e-24", "r²SCAN": "under 1e-24"}, "in_HSE06": {"coupling_eV_per_u½Å": 0.024, "coupling_taken_at": "C_Si–Cu_i(0)", "Sommerfeld_factor_at_300_K": 25.0}}, "hole_capture": {"reaction": "C_Si–Cu_i(0) + h⁺ → C_Si–Cu_i(+1)", "centre": "neutral", "energy_released_eV": {"HSE06": 2.9, "DD-r²SCAN": 3.91, "HISS": 3.33, "r²SCAN": 2.36}, "barrier_on_the_curves_eV": {"HSE06": 0.58, "DD-r²SCAN": 1.17, "HISS": 0.78, "r²SCAN": 0.36}, "Marcus's_barrier_eV": {"HSE06": 0.39, "DD-r²SCAN": 0.74, "HISS": 0.51, "r²SCAN": 0.24}, "emitted_light_eV": {"HSE06": 1.57, "DD-r²SCAN": 2.35, "HISS": 1.88, "r²SCAN": 1.18}, "its_width_at_0_K_eV": {"HSE06": 0.61, "DD-r²SCAN": 0.63, "HISS": 0.62, "r²SCAN": 0.59}, "absorbed_light_that_frees_the_carrier_eV": {"HSE06": 4.41, "DD-r²SCAN": 5.71, "HISS": 4.98, "r²SCAN": 3.68}, "doubts_on_the_cross_section": "The coupling along the line is very weak, as it is where symmetry forbids it, so other vibrations, or a band just past the edge, may carry the capture.", "direct_multiphonon_cross_section_at_300_K_cm²": {"HSE06": 2.4e-23, "DD-r²SCAN": "under 1e-24", "HISS": 1.1e-24, "r²SCAN": 9.5e-22}, "in_HSE06": {"coupling_eV_per_u½Å": 0.0001, "coupling_taken_at": "C_Si–Cu_i(+1)", "Sommerfeld_factor_at_300_K": 1.0, "coefficient_at_300_K_cm³_per_s": 1.4e-16, "cross_section_cm²": {"150 K": 9.7e-24, "450 K": 7.2e-23}, "its_activation_energy_near_300_K_eV": 0.06}}, "agreement_between_methods": {"the_level_lies": {"in the gap's lower half": "HSE06, DD-r²SCAN, HISS and r²SCAN"}, "the_lower_barrier_on_the_curves_is": {"the hole's": "HSE06, DD-r²SCAN, HISS and r²SCAN"}, "the_electron's_capture_is": {"inverted": "HSE06, DD-r²SCAN, HISS and r²SCAN"}, "the_hole's_capture_is": {"inverted": "HSE06, DD-r²SCAN, HISS and r²SCAN"}, "range_of_λ_among_the_hybrids_as_percent_of_its_mean": 17}, "atoms_in_HSE06": {"orbital_that_takes_the_carrier": "By Löwdin's projections at x = 0.5 and one k-point, which can make like atoms differ, it has 35% on Cu1 (mostly d), 29% on C1 (mostly p), 11% on O4 (mostly p) and 11% on O3 (mostly p), and 0% on the half of the atoms that is furthest from the defect.", "columns": "atom | place at x = 0, in Å from the defect's middle | move to x = 1, in Å | moments at x = 0 and 1, in μB | Bader charges likewise", "nearest_atoms": ["Cu1 | 0.46 -0.80 0.00 | -0.03 0.05 0.00 | 0.00 0.64 | 1.12 1.09", "C1 | -0.46 0.80 0.00 | -0.07 0.12 0.00 | 0.00 0.14 | 1.83 1.44", "O1 | -1.24 1.01 -0.94 | -0.18 0.20 0.07 | 0.00 0.02 | -1.36 -1.43", "O2 | -0.26 1.58 0.94 | -0.09 0.25 -0.07 | 0.00 0.02 | -1.36 -1.43", "O3 | -1.03 -1.53 0.45 | 0.09 -0.25 -0.01 | 0.00 0.07 | -1.38 -1.50", "Si1 | 0.89 2.56 1.79 | -0.04 0.01 -0.03 | 0.00 0.00 | 3.35 3.35", "Si2 | -2.67 0.51 -1.79 | 0.01 0.04 0.03 | 0.00 0.00 | 3.35 3.35"]}, "curves_in_HSE06": {"columns": "x | Q in u½Å | the cell's energy in eV above its own minimum, of C_Si–Cu_i(+1) | of C_Si–Cu_i(0). Brackets mark a point that the curve leaves out, as one charge's electrons are changing their state there or before it, and a dash one that wasn't obtained.", "points": ["-1.67 | -5.71 | 2.622 | (7.134)", "-1.24 | -4.23 | 1.410 | 5.325", "-0.81 | -2.76 | 0.599 | 3.606", "-0.38 | -1.31 | 0.135 | 2.182", "0.00 | 0.00 | 0.000 | 1.178", "0.25 | 0.86 | 0.060 | 0.676", "0.50 | 1.71 | 0.242 | 0.306", "0.75 | 2.57 | 0.553 | 0.078", "1.00 | 3.42 | 0.997 | 0.000", "1.34 | 4.57 | 1.811 | 0.146", "1.68 | 5.75 | 2.904 | 0.605", "2.03 | 6.96 | 4.275 | 1.402", "2.40 | 8.22 | 5.960 | 2.600"]}, "repeats": {"HSE06_in_72_sites_at_one_k_point": {"level_above_valence_band_eV": 2.91, "distance_u½Å": 3.53, "relaxation_energies_eV": [1.34, 1.51], "barriers_eV": {"electron": 1.73, "hole": 0.57}, "sum_of_that_cell's_own_two_relaxation_energies_at_those_structures_eV": {"HSE06 in our DFT code": 2.016, "HSE06 in VASP 6.6.1, at 600 eV": 2.011, "the RPA on HSE06's orbitals, in our DFT code, for which one k-point is rough, above all in a narrow gap": 1.977}}, "HSE06_in_288_sites_at_one_k_point": {"level_above_valence_band_eV": 2.86, "distance_u½Å": 4.04, "relaxation_energies_eV": [1.35, 1.54], "barriers_eV": {"electron": 1.83, "hole": 0.54}, "cross_sections_at_300_K_cm²": {"electron": "under 1e-24", "hole": 1.1e-21}}, "hole's_barrier_in_HSE06_by_a_search_in_all_coordinates_eV": "0.51, by extrapolation"}, "host_crystal": {"primitive_cell_Å": ["4.9192 0.0000 0.0000", "-2.4596 4.2602 0.0000", "0.0000 0.0000 5.4160"], "supercell_matrix": [[-2, 1, 0], [-2, -3, 0], [2, 1, 2]], "nearest_image_Å": 13, "means_over_directions_in_r²SCAN": {"optical_permittivity": 2.4, "static_permittivity": 4.5, "mean_longitudinal_optical_phonon_meV": 124}, "masses_of_one_band_and_valley_in_HSE06": {"electron": {"density_of_states": 0.49, "harmonic_mean": 0.49}, "hole": {"density_of_states": 4.2, "harmonic_mean": 3.0}}}, "notes_on_the_results": {"notes_with_values_in_HSE06_unless_they_name_another_method": ["This C_Si–Cu_i(+1) lies 2.02 eV above the lowest that was found at that charge, and so is metastable. The level between the two charges' lowest states is at 4.92 eV from the valence band's edge.", "At the other charge's structure C_Si–Cu_i(+1) has a lower electronic state than the one whose values are given: by 0.14 eV in DD-r²SCAN (net spin 0 μB).", "A level that involves a strongly relaxed state can depend on the cell. "]}, "run_times": ["HSE06 relaxation and search for lower electronic states in our DFT code, 4 runs (145 atoms): 18 to 33 s each on one H100.", "HSE06 in our DFT code: both charges' relaxations, the points of both curves, and the searches for lower electronic states, 3 runs (73 to 289 atoms): 113 to 399 s each on one H100.", "HSE06 relaxation of the perfect supercell, and band edges in the primitive cell, in our DFT code, 3 runs (72 to 288 atoms): 14 to 18 s each on one H200.", "HSE06 electron–phonon couplings with the band edges in our DFT code, 2 runs (145 to 289 atoms): 108 to 363 s each on one H100.", "DD-r²SCAN in our DFT code: both charges' relaxations, the points of both curves, and the searches for lower electronic states (145 atoms): 232 s on one H100.", "DD-r²SCAN relaxation of the perfect supercell, and band edges in the primitive cell, in our DFT code (144 atoms): 14 s on one H200.", "HISS in our DFT code: both charges' relaxations, the points of both curves, and the searches for lower electronic states (145 atoms): 204 s on one H100.", "HISS relaxation of the perfect supercell, and band edges in the primitive cell, in our DFT code (144 atoms): 24 s on one H200.", "r²SCAN in our DFT code: both charges' relaxations, the points of both curves, and the searches for lower electronic states (145 atoms): 680 s on 32 vCPUs (AMD EPYC 9755).", "r²SCAN relaxation of the perfect supercell, and band edges in the primitive cell, in our DFT code (144 atoms): 10 s on 32 vCPUs (AMD EPYC).", "HSE06 search for the two states' crossing in all coordinates, in our DFT code (145 atoms): 348 s on one H100.", "two points in the RPA on HSE06's orbitals in our DFT code, in the small cell, 2 runs (73 atoms): 127 to 208 s each on one H100."]}